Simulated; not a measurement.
{"formula": "Zn(NH3)2Cl", "space_group": "C2/c", "property": "Bader charges", "method": {"name": "r²SCAN+rVV10, with Bader's analysis of the density", "program": "our DFT code", "known_error": "In our tests on over 100 crystals, our DFT code's and VASP's mean charges of an element differed by 0.01 e in the median, and by about 0.3 e at most, in perchlorates, where our DFT code's match a calculation with all the electrons."}, "notes": ["A Bader charge is not an oxidation state: in a salt it's usually smaller, and in an alloy it also counts how the atoms share the space.", "Our own script averages the atoms' charges, and gives any maximum of the density on a bond between two like atoms of a non-metal or metalloid to those atoms.", "Electrons between the atoms, as in an electride, count as an atom's unless the density has a maximum there."], "caution": "The crystal's structure or ground state is in some doubt; see the notes after the results.", "values": {"mean_charges_e": {"Zn": 0.6, "N": -1.22, "H": 0.44, "Cl": -0.78}, "mean_basin_volumes_Å3": {"Zn": 20.0, "N": 15.6, "H": 3.2, "Cl": 31.7}}, "structure": {"cell": {"a": 8.863, "b": 15.675, "c": 3.631, "beta": 111.94}, "sites": [["Zn", "4e", 0, 0.0595, 0.25], ["N", "8f", 0.1828, 0.1456, 0.4626], ["H", "8f", 0.1323, 0.1997, 0.5295], ["H", "8f", 0.2182, 0.3687, 0.2883], ["H", "8f", 0.2658, 0.3353, 0.7329], ["Cl", "4e", 0, 0.6993, 0.25]], "relaxed_in": "r²SCAN+rVV10", "starting_structure": "a calculated one from the Alexandria database"}, "ground_state": {"method": "r²SCAN+rVV10", "program": "our DFT code", "energy_above_hull_meV_per_atom": 70, "magnetic_order": "none"}, "notes_on_the_results": {"notes": ["The basins leave out 13% of the cell, where the density is under 0.001 electrons per bohr³.", "The remaining notes are on the crystal's structure and ground state.", "The ground state's bands, in r²SCAN+rVV10, touch or overlap only slightly, and that functional can close a real gap."]}, "run_times": {"this_property": ["Our DFT code, r²SCAN+rVV10 single point with Bader charges (20 atoms, 384 k-points): 8 s on 16 vCPUs (AMD EPYC)."]}}